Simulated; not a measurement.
{"formula": "Sr3Ir4Zn2", "space_group": "C2/m", "property": "plasma frequency and Fermi velocity", "method": {"name": "r²SCAN", "program": "The DFT code and BoltzTraP2 26.3.1", "known_error": "In our tests on 28 metals, its plasma frequencies missed the measured ones by 13% in the median and were mostly too high, most of all in the magnets Fe and FeSn, at 1.7 and 2.6 times the measured."}, "notes": ["BoltzTraP2 interpolated the bands from 2023 irreducible k-points. The sums over the Fermi surface are at 300 K, without spin–orbit coupling. The plasma frequency is Drude's, unscreened. All electrons are taken to have one mean free path λ, which isn't calculated. Correlations that make electrons heavier are left out."], "caution": "The crystal's structure or ground state is in some doubt; see the notes after the results.", "structure": {"cell": {"a": 11.182, "b": 4.287, "c": 9.972, "beta": 121.2}, "sites": [["Sr", "2a", 0, 0, 0], ["Sr", "4i", 0.1008, 0, 0.3899], ["Ir", "4i", 0.2985, 0, 0.079], ["Ir", "4i", 0.3909, 0, 0.3724], ["Zn", "4i", 0.2284, 0, 0.7808]], "relaxed_in": "r²SCAN", "starting_structure": "a calculated one from the Alexandria database"}, "values": {"plasma_frequency_eV": 2.15, "rms_fermi_velocity_1e5_m_per_s": 2.49, "resistivity_times_mean_free_path_1e-16_ohm_m2": 29.4, "lowest_plasma_frequency_eV": 1.48, "highest_plasma_frequency_eV": 2.56, "resistivity_times_mean_free_path_along_best_axis_1e-16_ohm_m2": 20.3, "resistivity_times_mean_free_path_along_worst_axis_1e-16_ohm_m2": 64.2}, "ground_state": {"method": "r²SCAN", "program": "dft", "energy_above_hull_meV_per_atom": 58, "magnetic_order": "none"}, "notes_on_the_results": {"notes": ["The plasma frequency is 2.56 eV at 2° from the normal to the ab plane, 2.28 along b and 1.48 at 2° from a, with a root mean square of 2.15. On their own k-mesh, these sums have 0.65 states per eV and atom at the Fermi level.", "The resistivity times λ is 20.3 × 10⁻¹⁶ Ω m² normal to the ab plane, 27.0 along b and 64.2 along a, with a harmonic mean of 29.4.", "The remaining notes are on the crystal's structure and ground state.", "Another structure of this formula, one from OQMD in space group C2/m too but with its atoms arranged differently, lies 58 meV per atom below the crystal."]}, "run_times": {"this_property": ["r²SCAN single point with band energies, 8 runs (9 atoms, 240 k-points): from 11 s (bands at 320 k-points) to 29 s (bands at 850 k-points) on 16 vCPUs, summing to 2.6 min.", "BoltzTraP2, band interpolation and Boltzmann transport, 4 runs (9 atoms, 4 bands): from 3 s (124 irreducible k-points) to 15 s (2,023 irreducible k-points) on 4 vCPUs (Intel Xeon), summing to 26 s.", "Together these used 44 vCPU-minutes."]}}